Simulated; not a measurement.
{"series": "W((CH3)3CN)2(N(CH3)2)2*, on the clean faces of conductors", "what_changes": "the face", "about": "These values are gathered from the members' own records, and the series may have further members that aren't given here. A pair of members is compared in the methods that have both. The methods disagree on it if two put it in opposite orders, each by more than any stated margin, and it's otherwise too close to tell if one is within that margin. Signs are counted likewise. A percentage is null where the mean size is within the margin. Agreement between methods doesn't show that they're right.", "quantities": [{"quantity": "the energy of W((CH3)3CN)2(N(CH3)2)2(g) → W((CH3)3CN)2(N(CH3)2)2*, in eV", "methods_and_checks": ["Plane-wave PAW DFT. rev-vdW-DF2 made the structures and vibrations, from starts that learned potentials proposed, and r²SCAN+rVV10, optB88-vdW and RPBE are single points on those structures. optB88-vdW is close kin to rev-vdW-DF2, so their agreement shows little, and RPBE has no dispersion, so it binds large fragments too weakly. A star marks what is adsorbed. Each fragment is alone in its cell on a clean face, where a film that grows is crowded and rough. Energies are electronic, with no zero-point energy unless they say so. Against 9 binding energies of H, O and small molecules on Ru, Rh and Ir, derived from measurements, the mean absolute error was 0.33 eV (29% of the mean size) in rev-vdW-DF2, 0.49 (43%) in r²SCAN+rVV10, 0.33 (29%) in optB88-vdW and 0.29 (25%) in RPBE. In rev-vdW-DF2, all of them were too strong. RPBE's error is mostly that of NH₃ and two alkanes, which it binds too weakly or not at all. In rev-vdW-DF2, 7 differences between them of over 0.2 eV (0.61 on average) were 25% off, and 100% had the right sign. So rev-vdW-DF2 missed our pass mark (0.2 eV and 25%, with differences under 50% off and 85% right in sign). Trends between faces are barely tested. No measured case had a halogen, a precursor or a large ligand, or was on Mo or a compound. In all 26 whole reactions that were checked against tabulated enthalpies (of metal halides, carbonyls and RuO₄), all four methods put the way from the gaseous precursor to the film too far uphill, by a mean 1.6 to 1.9 eV a molecule (47% to 57% of the mean size). Their spread doesn't show this error, and how it's shared among the steps is unknown."], "members": [{"member": "W(110)", "rev-vdW-DF2": -4.58, "r²SCAN+rVV10": -5.2, "optB88-vdW": -4.61, "RPBE": -0.61}, {"member": "tetragonal WSi₂(112)", "rev-vdW-DF2": -3.12, "r²SCAN+rVV10": -3.61, "optB88-vdW": -3.26, "RPBE": -0.03}], "agreement": {"margin": 0.05, "all methods but RPBE": {"on_each_member's_sign": {"agree": 2, "disagree": 0}, "on_each_pair's_order": {"agree": 1, "disagree": 0}}, "all methods": {"on_each_member's_sign": {"agree": 1, "disagree": 0, "too_close_to_tell": 1}, "on_each_pair's_order": {"agree": 1, "disagree": 0}}, "r²SCAN+rVV10 against rev-vdW-DF2": {"on_each_member's_sign": {"agree": 2, "disagree": 0}, "on_each_pair's_order": {"agree": 1, "disagree": 0}, "mean_difference": -0.555, "mean_absolute_difference_as_percent_of_the_mean_size": 14.4, "mean_absolute_difference_in_changes_between_members_as_percent_of_their_mean_size": 8.9}, "optB88-vdW against rev-vdW-DF2": {"on_each_member's_sign": {"agree": 2, "disagree": 0}, "on_each_pair's_order": {"agree": 1, "disagree": 0}, "mean_difference": -0.085, "mean_absolute_difference_as_percent_of_the_mean_size": 2.2, "mean_absolute_difference_in_changes_between_members_as_percent_of_their_mean_size": 7.5}, "RPBE against rev-vdW-DF2": {"on_each_member's_sign": {"agree": 1, "disagree": 0, "too_close_to_tell": 1}, "on_each_pair's_order": {"agree": 1, "disagree": 0}, "mean_difference": 3.53, "mean_absolute_difference_as_percent_of_the_mean_size": 91.7, "mean_absolute_difference_in_changes_between_members_as_percent_of_their_mean_size": 60.3}}}]}